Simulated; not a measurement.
{"formula": "CeCd3P3", "space_group": "P6_3/mmc", "property": "band gap", "method": {"name": "HSE06, without phonons or spin–orbit coupling", "program": "dft", "known_error": "We have no test on such magnets, and in our tests on 44 magnetic insulators of 3d metals HSE06 missed the measured gap by 0.7 eV on average."}, "notes": ["Whether the gap is direct is judged in the zone of the magnetic cell, which is twice as large as the crystal's primitive cell and folds its bands.", "The remaining notes are on the crystal's structure and ground state.", "r²SCAN leaves the 4f electron of trivalent Ce at the Fermi level, which can make an insulator a metal. A partly filled 4f shell has several states in r²SCAN, and a calculation can end in one that is up to 0.1 eV per atom above the lowest.", "r²SCAN can choose the wrong magnetic order, or give one to a crystal that really has none."], "caution": "Some of these results are doubtful; see the notes after them.", "structure": {"cell": {"a": 4.296, "c": 21.093}, "sites": [["Ce", "2a", 0, 0, 0], ["Cd", "2c", "1/3", "2/3", 0.25], ["Cd", "4f", "1/3", "2/3", 0.6271], ["P", "2d", "1/3", "2/3", 0.75], ["P", "4f", "1/3", "2/3", 0.0782]], "relaxed_in": "r²SCAN", "starting_structure": "a calculated one, made by putting other elements into a structure from the Materials Project or the Crystallography Open Database and relaxing it with the learned potential PET-OMat"}, "values": {"band_gap_eV": 1.15, "gap_type": "indirect, but nearly direct", "least_direct_gap_eV": 1.16}, "measured": ["Measured: band gap 0.75 eV (hexagonal ScAl3C3-type, powder, diffuse reflectance)."], "ground_state": {"method": "r²SCAN", "program": "dft", "energy_above_hull_meV_per_atom": 0, "band_gap_eV": 0.83, "magnetic_order": "antiferromagnetic", "kind_of_order_is_decided_in_this_method": false}, "notes_on_the_results": {"notes": ["The moments change markedly in HSE06: one on Ce is 0.99 μB and has turned over, against 1.01 μB in r²SCAN.", "The remaining notes are on the crystal's structure and ground state.", "The magnetic order is undecided, since the lowest states are too close to rank with confidence.", "The gap depends on the order: in r²SCAN and on the same k-points, another state, with a net moment of 1.0 μB per formula unit, has a gap that is 0.08 eV narrower."]}, "run_times": {"this_property": ["HSE06 single point with band energies, 2 runs (28 atoms, 15 k-points, bands at 10 k-points, spin-polarised): 15 to 23 min each on 32 vCPUs (Intel Xeon).", "PBEsol+U single point, 2 runs (28 atoms, 6 k-points, spin-polarised): 51 s to 2.0 min each on 4 vCPUs (Intel Xeon).", "PBEsol+U search for the lowest filling of the orbitals (28 atoms, 6 k-points, spin-polarised, light settings): 3.4 min on 4 vCPUs (Intel Xeon).", "HSE06 single point with band energies, with its SCF unconverged (28 atoms, 15 k-points, bands at 10 k-points, spin-polarised): 8.4 min on 32 vCPUs (Intel Xeon).", "Together these used 25 vCPU-hours."]}}